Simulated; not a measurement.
{"title": "The resistivity that dilute C adds to Mo", "method": "Plane-wave PAW DFT in our DFT code, at 570 eV with a Fermi–Dirac smearing of 0.1 eV. In a small cell of 64 sites, r²SCAN relaxed each defect from one or more shaken starts with no symmetry, and the lowest end was searched for lower electronic and magnetic states in each functional but LAK, which is run without spin, and only where r²SCAN finds no moment. A moment that gains under 0.01 eV is dropped. That form, and up to two within 0.2 eV of it, were then relaxed with their symmetry held in a large cell of 216 sites at the crystal's own lattice, which chose between them. The resistivity is that of a lone defect in the infinite metal, to all orders in the large cell's self-consistent potential (on 3×3×3 k-points), and is averaged over its equivalent sites and orientations. One at.% is one defect for each 100 of the crystal's atoms. PBEsol, RPBE and LAK take the same structure, scaled to their own volume of the crystal. It's the cold, dilute limit, with no phonons, clusters or Kondo effect, and with no spin–orbit coupling unless that is named.", "our tests": "In our r²SCAN tests on about ten symmetric defects in six good metals, a denser mesh or a smearing of 0.04 eV changed the resistivity by at most 2%, and a cell of half the size by at most 4% (or 5% for one very weak scatterer). On 28 impurities' places, about twice as many fresh starts of the same kinds found nothing lower by more than about 0.01 eV, but other kinds of start often did. The functionals' spread is no bound on the error. Every guest between the sites also had a separate search, which began with it in a host atom's place. That found a lower form for about one in twelve, all in compounds, and their records give that form or tell of it. About half of all the guests between the sites also had a wider search in VASP, which led to a form lower than ours for about 4% of them, so some of the rest probably have one too. Where H, B, C, N, O, F, P, S, Cl or Ar stands for a host atom, it was also searched from farther off that site. That found a lower form or pair at about one site in five, as their records say. Other guests had that search only in a few roomy hosts. About 600 of the searched sites also had a wider search in VASP, which led to a still lower form or pair at about 4% of them, so some of the rest probably have one too.", "lab check": "This method passed its lab check on elemental metals. The main method differed from the measured residual resistivities of 67 solutes and vacancies, in 12 elemental metals, by 30% on average, where our limit for passing is 35%. The 6 vacancies were off by a factor of 1.6 on average (5 too high), and the 12 solutes in cobalt by a factor of 1.6 on average (11 too low). The worst was a magnetic solute, too low by a factor of 4.9 in r²SCAN, but within a quarter in three other functionals. The main method differed from 6 less certain values, among them Ru's only two, by a factor of 2.3 on average. We found no measurement for Rh, Ir or a compound.", "host": {"formula": "Mo", "structure": "bcc", "space group": "Im-3m (229)", "a, b and c in r²SCAN, Å": [3.151, 3.151, 3.151]}, "defects": [{"defect": "C between the sites", "the added resistivity in the dilute limit, in µΩ·cm per at.%, as a mean over directions": {"r²SCAN": 5.5, "PBEsol": 5.17, "RPBE": 5.42, "LAK": 6.1}, "the methods' range, as % of their mean": 17, "that resistivity from the small cell, in r²SCAN": {"relaxed": 5.53}, "the relaxed defect, in r²SCAN": {"nearest atoms' distances from it, Å (and those of their sites in the perfect crystal)": ["2 Mo at 1.95 (1.58)", "4 Mo at 2.18 (2.23)"], "largest move of a host atom, Å": 0.38, "swelling of the crystal at a fixed number of sites, Å³, from the stress": 8.8, "Bader charge, e": -1.56}, "search": {"starts": 3, "of which ended in this form": 3}}, {"defect": "C bound to a vacancy on the Mo site", "the added resistivity in the dilute limit, in µΩ·cm per at.%, as a mean over directions": {"r²SCAN": 7.87, "PBEsol": 7.2, "RPBE": 7.67, "LAK": 9.1}, "the methods' range, as % of their mean": 24, "that resistivity from the small cell, in r²SCAN": {"relaxed": 7.85, "with the host's atoms left on their sites": 7.88}, "the relaxed defect, in r²SCAN": {"nearest atoms' distances from it, Å (and those of their sites in the perfect crystal)": ["4 Mo at 2.12 (2.25)", "1 Mo at 2.13 (1.85)"], "largest move of a host atom, Å": 0.28, "distance from the site's middle, Å": 1.3, "swelling of the crystal at a fixed number of sites, Å³, from the stress": -2.7, "Bader charge, e": -1.35}, "search": {"starts": 4, "of which ended in this form": 4}}], "where it sits": {"about": "Each place's energy over the lowest one's, in eV, with any host atom that it replaces returned to the crystal. Vibrations are left out, and this doesn't say how much dissolves.", "between the sites": {"r²SCAN": 0.0, "PBEsol": 0.0, "RPBE": 0.0}, "bound to a vacancy on the Mo site": {"r²SCAN": 1.46, "PBEsol": 1.31, "RPBE": 1.27}}, "series": ["The resistivity of C between the sites in conductors for wiring", "The resistivity of foreign atoms between the sites of Mo", "The resistivity of C in place of an atom in conductors for wiring", "The resistivity of foreign atoms on the Mo site of Mo"], "structures, in r²SCAN": {"crystal": {"primitive vectors, Å": [[-1.5755, 1.5755, 1.5755], [1.5755, -1.5755, 1.5755], [1.5755, 1.5755, -1.5755]], "atoms, Å": ["Mo 0 0 0"], "supercell, in primitive vectors": [[6, 0, 0], [0, 6, 0], [0, 0, 6]]}, "C between the sites": {"place in the crystal, Å": [1.576, 1.576, 0.0], "nearest atoms, from there": ["C 0 0 0", "Mo 0 0 -1.951", "Mo 0 0 1.951", "Mo -1.539 -1.539 0", "Mo 1.539 -1.539 0", "Mo -1.539 1.539 0", "Mo 1.539 1.539 0", "Mo 0 -3.155 1.603", "Mo 3.155 0 -1.603", "Mo -3.155 0 -1.603", "Mo -3.155 0 1.603", "Mo 0 3.155 -1.603", "Mo 3.155 0 1.603", "Mo 0 3.155 1.603", "Mo 0 -3.155 -1.603", "Mo 1.606 1.606 -3.206", "Mo -1.606 1.606 -3.206", "Mo -1.606 -1.606 3.206", "Mo 1.606 -1.606 3.206", "Mo -1.606 1.606 3.206", "Mo 1.606 1.606 3.206", "Mo 1.606 -1.606 -3.206", "Mo -1.606 -1.606 -3.206"]}, "C bound to a vacancy on the Mo site": {"place in the crystal, Å": [0.0, 0.0, 0.0], "nearest atoms, from there": ["C 0 1.301 0", "Mo 1.492 1.518 -1.492", "Mo -1.492 1.518 -1.492", "Mo -1.492 1.518 1.492", "Mo 1.492 1.518 1.492", "Mo -1.577 -1.591 1.577", "Mo 1.577 -1.591 1.577", "Mo 1.577 -1.591 -1.577", "Mo -1.577 -1.591 -1.577", "Mo 0 -3.116 0", "Mo 3.146 -0.036 0", "Mo -3.146 -0.036 0", "Mo 0 -0.036 3.146", "Mo 0 -0.036 -3.146", "Mo 0 3.427 0", "Mo -3.145 -0.005 3.145", "Mo 3.145 -0.005 3.145", "Mo 3.145 -0.005 -3.145", "Mo -3.145 -0.005 -3.145", "Mo 0 3.15 -3.14", "Mo 3.14 3.15 0", "Mo -3.14 3.15 0", "Mo 0 3.15 3.14", "Mo 0 -3.157 3.146", "Mo 0 -3.157 -3.146", "Mo 3.146 -3.157 0", "Mo -3.146 -3.157 0"]}}, "run_times": ["r²SCAN relaxation of the perfect crystal in our DFT code (1 atoms): 5 s on 8 vCPUs (AMD EPYC).", "r²SCAN relaxations from several starts, without symmetry, in our DFT code, 2 runs (64 to 65 atoms): 709 to 854 s each on 16 vCPUs (AMD EPYC).", "r²SCAN search for lower electronic states in our DFT code, 2 runs (64 to 65 atoms): 413 to 1,152 s each on 16 vCPUs (AMD EPYC).", "PBEsol stresses of the perfect crystal, for its volume, in our DFT code (1 atoms): 10 s on 8 vCPUs (AMD EPYC).", "PBEsol search for lower electronic states in our DFT code, 2 runs (64 to 65 atoms): 142 to 402 s each on 16 vCPUs (AMD EPYC).", "RPBE stresses of the perfect crystal, for its volume, in our DFT code (1 atoms): 6 s on 8 vCPUs (AMD EPYC).", "RPBE search for lower electronic states in our DFT code, 2 runs (64 to 65 atoms): 196 to 385 s each on 16 vCPUs (AMD EPYC).", "r²SCAN relaxation in our DFT code, 2 runs (216 to 217 atoms): 183 to 553 s each on 16 vCPUs (AMD EPYC).", "r²SCAN residual resistivity in our DFT code, 4 runs (64 to 217 atoms): 57 to 404 s each on 16 vCPUs (AMD EPYC).", "PBEsol residual resistivity in our DFT code (217 atoms): 424 s on 16 vCPUs (AMD EPYC).", "RPBE residual resistivity in our DFT code (217 atoms): 265 s on 16 vCPUs (AMD EPYC).", "LAK stresses of the perfect crystal, for its volume, in our DFT code (1 atoms): 7 s on 8 vCPUs (AMD EPYC).", "LAK residual resistivity in our DFT code (217 atoms): 359 s on 16 vCPUs (AMD EPYC).", "r²SCAN single point on the perfect supercell in our DFT code, 2 runs (64 to 216 atoms): 11 to 47 s each on 16 vCPUs (AMD EPYC).", "PBEsol single point on the perfect supercell in our DFT code (216 atoms): 40 s on 16 vCPUs (AMD EPYC).", "RPBE single point on the perfect supercell in our DFT code (216 atoms): 51 s on 16 vCPUs (AMD EPYC).", "r²SCAN stresses of the perfect crystal, for its volume, in our DFT code (1 atoms): 6 s on 8 vCPUs (AMD EPYC).", "r²SCAN residual resistivity in our DFT code, in which at least one calculation stopped for want of memory: 267 s on 16 vCPUs (AMD EPYC).", "r²SCAN residual resistivity in our DFT code (216 atoms): 31 s on one H200.", "PBEsol residual resistivity in our DFT code, in which at least one calculation stopped for want of memory: 278 s on 16 vCPUs (AMD EPYC).", "PBEsol residual resistivity in our DFT code (216 atoms): 26 s on one H200.", "RPBE residual resistivity in our DFT code, in which at least one calculation stopped for want of memory: 251 s on 16 vCPUs (AMD EPYC).", "RPBE residual resistivity in our DFT code (216 atoms): 25 s on one H200.", "LAK residual resistivity in our DFT code, in which at least one calculation stopped for want of memory: 251 s on 16 vCPUs (AMD EPYC).", "LAK residual resistivity in our DFT code (216 atoms): 32 s on one H200."]}